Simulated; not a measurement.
{"formula": "Ge3SiO8", "space_group": "P3_221", "property": "core-level shift in X-ray photoemission", "of": {"line": "O 1s", "reference": "IrO₂, in space group 136"}, "method": {"name": "r²SCAN without spin–orbit coupling, with a core electron taken out of one atom in a supercell of 72 atoms, and the valence electrons relaxed (ΔSCF). Our own script subtracts the reference crystal's result", "program": "VASP 6.6.1, with our DFT code and pydefect 0.10.1 for a charged supercell's images", "known_error": "In our tests on 16 lines of oxides with a gap, 11 shifts were 0.4 to 1.5 eV above the measured ones, by 1.1 on average, and the others, which were Ti's and those of the narrow-gap Bi₂O₂Se, were up to 0.8 below them."}, "notes": ["The hole leaves the supercell charged. The screening part includes a correction of +0.74 eV for its periodic images, with the electrons' permittivity of 2.8 that our DFT code gives in r²SCAN.", "Counted from the valence band's top, as the known error's measurements of such crystals are too, a shift tells as much of that top as of the atom's charge. Counted from the Fermi level, as most spectra are, the line would lie higher by up to that top's real distance from the conduction band. The top is r²SCAN's, whose error differs between kinds of state, so a small shift between two crystals with unlike tops may be the functional's.", "The sites of O are numbered as the structure lists them, and a value without a site is the mean over its atoms.", "A positive shift is a higher binding energy than the reference's. The initial-state part is from the level's depth in the ground state, and the screening part is positive where the hole is screened less well than in the reference. Satellites, vibrations and surfaces are left out.", "The level's depth is from the crystal's own cell, and the screening part from two runs of the supercell with the same settings, with the hole and without. There the hole's atom is a species of its own, and the others may have softer PAW files.", "The reference was calculated at its measured structure.", "The remaining notes are on the crystal's structure and ground state.", "The gap in r²SCAN is typically 20 to 30% too narrow, by our tests."], "values": {"binding_energy_from_the_valence_band_top_eV": 528.9, "binding_energy_shift_eV": -1.1, "initial_state_part_eV": -3.74, "screening_part_eV": 2.64, "binding_energy_from_the_valence_band_top_by_site_eV": {"O1": 528.97, "O2": 528.95, "O3": 528.84, "O4": 528.85}, "binding_energy_shift_by_site_eV": {"O1": -1.03, "O2": -1.05, "O3": -1.16, "O4": -1.15}, "initial_state_part_by_site_eV": {"O1": -3.84, "O2": -3.85, "O3": -3.65, "O4": -3.6}, "screening_part_by_site_eV": {"O1": 2.81, "O2": 2.8, "O3": 2.49, "O4": 2.46}, "counted_from": "the valence band's top", "reference_counted_from": "the Fermi level"}, "structure": {"cell": {"a": 9.944, "c": 5.6}, "sites": [["Ge", "3a", 0.2703, 0, "2/3"], ["Ge", "6c", 0.2274, 0.73, 0.0142], ["Si", "3a", 0.7774, 0, "2/3"], ["O", "6c", 0.0523, 0.7101, 0.109], ["O", "6c", 0.0579, 0.1987, 0.0944], ["O", "6c", 0.1476, 0.4494, 0.4339], ["O", "6c", 0.1943, 0.5485, 0.9233]], "relaxed_in": "r²SCAN", "starting_structure": "an ordered model of a disordered alloy, made by putting other elements into a structure from the Materials Project or the Crystallography Open Database and relaxing it with the learned potential PET-OMat"}, "ground_state": {"method": "r²SCAN", "program": "our DFT code", "energy_above_hull_meV_per_atom": 51, "magnetic_order": "none"}, "run_times": {"this_property": ["Our DFT code, r²SCAN DFPT permittivity and Born charges with their ground state (36 atoms, 36 k-points, further k-points of its own for the field's response): 46 s on 16 vCPUs (AMD EPYC).", "pydefect, image-charge correction: 2 s on 4 vCPUs (AMD EPYC).", "Its runs, timed or not, include those on its reference."]}}